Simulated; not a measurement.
{"material": "amorphous SiO₂/largely crystalline HfO₂ with an oxide layer of 75% Ho and 25% Ba", "family": "dipole layers between amorphous silica and largely crystalline hafnia", "design": {"dopant": "Ba", "codopant": "Ho", "share": 75}, "added_cations_1e14_per_cm2": {"Ba": 1.81, "Ho": 5.44}, "method": "Learned potentials made this structure. NEP89 quenched the two films, and PET-MAD relaxed them, and then, with every mass set to 25 u, melted the middle of the stack at 5000 K, held it at 3200 K for 4.5 ps, cooled it to 1400 K in 9 ps and then to 100 K, and relaxed it. r²SCAN in our DFT code at 500 eV (PAW, Γ point, dipole correction) then relaxed it for up to 12 steps, towards 0.12 eV/Å. Atoms tagged 0 stayed where the potentials put them, and those tagged 2 moved as one body. The undoped stacks' and crystalline oxides' values were calculated beforehand in our DFT code, with the same PAW files. A threshold shift is the vacuum step of a blank, which is the same stack with a layer of HfO₂, less this stack's. The learned potential is poor for open 4f shells, so it melted Y in place of Ho, and only the DFT relaxation tells the two apart. There Ho is trivalent, with its 4f electrons held in the core, so their levels are left out of the gap.", "check_against_measurements": "This method missed its check: for six elements, differences between mean shifts were 0.32 V off, where 0.25 was allowed and predicting no change gives 0.44. That supports a large change's direction, and not its size. The other quantities are unchecked. No measured shift was compared for Ba. No measured shift was compared for Ho.", "limits": "There is no silicon channel, gate metal or fixed charge, and the layer was put at the interface by hand. The potentials have no explicit long-range electrostatics. PET-MAD's energies favour large dipoles more than r²SCAN's do, so it probably exaggerates differences between layers. The slab's free faces can set its gap. The melt's height is fixed by an assumed volume for each oxide, which the added thickness mostly repeats.", "note": "This is one small glass. Its step scatters from glass to glass by 0.6 to 1.2 V, depending on the layer, so only the mean of many is a prediction. A state's shares are as our DFT code divides it among the atoms, and another division would give other shares.", "caution": "Some of these results are doubtful; see the notes after them.", "zero_of_the_shifts": "The blank only adds HfO₂ to HfO₂, which should shift nothing, yet its vacuum step lies 0.26 ± 0.05 V from that of the stack with no layer, for an unknown cause. So the zero of these shifts is unsure by about that much, and those from the blank were mostly more negative than the measured ones.", "threshold_shift_of_all_cells_V": {"mean": -0.553, "standard_error": 0.078, "cells": 128, "mean_from_the_stack_with_no_layer": -0.289}, "r2SCAN": {"vacuum_step_hafnia_less_silica_eV": -0.403, "slab_gap_eV": 4.348, "highest_filled_state_shares": {"O": 0.95, "Si": 0.0, "Hf": 0.04, "Ho": 0.0, "Ba": 0.0}, "lowest_empty_state_shares": {"O": 0.62, "Si": 0.11, "Hf": 0.06, "Ho": 0.15, "Ba": 0.06}, "threshold_shift_V": -0.144, "largest_force_left_eV_per_angstrom": 0.083, "dopants": {"Ba": {"effective_coordination_number": 5.83, "oxygen_bond_angstrom": 2.786, "share_of_its_oxygens_on_Si": 0.67, "share_of_its_oxygens_on_Hf": 0.42}, "Ho": {"effective_coordination_number": 5.73, "oxygen_bond_angstrom": 2.277, "share_of_its_oxygens_on_Si": 0.41, "share_of_its_oxygens_on_Hf": 0.72}}, "Si_O_Si_bridges": 42, "oxygens_on_one_Si": 12, "O_O_bonds": 0}, "structure_from_the_learned_potentials": {"cell_angstrom": [10.5, 10.5, 29.0], "elements": "O O Si Si O O O O O Si O O O Si Si Si O O Si O Si O O Si O Si O Si O O O O O O O Si Si O Si O Si Si Si O O O Si Si O Si O O O O Si O O Si O O O O O O Si O O O O O Si O Hf O O O O Hf Hf Hf O O O O O Hf O Hf O Hf O O O O Hf Hf O O Hf O O O Hf Hf Hf O O O O Hf O O Hf O O Hf Hf O O O O O O O O Hf O Hf O O O O Hf O O O Hf Hf O Hf O O Hf O Ho Ho O O O Ho O O Ho O O Ho Ba O O O Ho Ba O", "tags": "0101110001010011111010110011101101100000001000010100000110111011010100112212122211112121211122221212111212221122211211221221111211121221222112121111111111111111111", "positions_angstrom": [[4.548, 9.423, 6.31], [9.804, 3.409, 9.451], [1.286, 8.733, 8.92], [0.687, 2.574, 9.755], [3.157, 5.463, 14.312], [3.244, 0.795, 10.48], [8.358, 1.677, 8.481], [8.595, 7.397, 7.774], [8.01, 4.345, 7.586], [4.474, 6.21, 10.306], [7.079, 8.586, 5.821], [0.675, 1.491, 11.002], [4.397, 6.359, 8.698], [4.321, 5.8, 7.201], [5.321, 8.297, 12.077], [1.864, 0.289, 11.179], [8.812, 8.742, 10.082], [6.196, 6.172, 17.892], [9.569, 6.147, 11.913], [0.946, 1.65, 8.463], [9.338, 7.4, 9.256], [2.76, 8.645, 8.232], [5.862, 1.21, 9.699], [4.672, 5.826, 13.912], [8.089, 6.135, 5.595], [7.242, 4.876, 6.241], [8.369, 10.287, 12.358], [4.319, 1.791, 9.816], [5.369, 2.128, 14.826], [6.336, 0.711, 5.339], [4.725, 7.781, 10.663], [3.149, 5.629, 11.078], [6.229, 2.314, 7.378], [4.886, 9.776, 12.593], [2.067, 3.543, 12.746], [0.662, 1.818, 6.852], [0.393, 9.435, 6.245], [3.767, 2.085, 8.313], [6.037, 2.273, 5.781], [2.039, 2.406, 6.276], [8.977, 3.139, 8.05], [6.831, 1.205, 8.379], [6.73, 2.163, 15.765], [0.237, 0.528, 5.946], [6.647, 10.227, 7.758], [4.456, 2.57, 5.64], [3.451, 2.866, 6.895], [8.414, 8.818, 11.682], [1.895, 8.942, 5.803], [1.941, 4.609, 11.527], [9.952, 2.892, 6.767], [6.951, 3.549, 5.269], [3.434, 4.455, 7.177], [9.718, 8.455, 5.652], [8.378, 7.651, 6.187], [4.485, 2.999, 10.891], [1.733, 3.727, 10.141], [3.227, 8.516, 6.658], [7.481, 3.642, 15.885], [9.012, 6.207, 10.342], [7.73, 1.188, 14.88], [3.613, 6.975, 6.331], [5.054, 4.426, 13.115], [5.736, 5.23, 10.761], [6.135, 9.835, 6.26], [6.935, 8.182, 11.983], [0.512, 7.299, 9.096], [8.713, 5.252, 12.958], [0.296, 9.447, 7.858], [5.799, 5.492, 6.635], [5.638, 3.866, 11.686], [1.36, 9.506, 10.324], [1.588, 0.323, 22.201], [5.422, 9.078, 21.722], [9.362, 7.338, 19.725], [0.219, 0.327, 23.674], [9.358, 3.861, 19.741], [9.425, 2.073, 23.302], [1.587, 7.323, 22.2], [9.425, 9.072, 23.304], [1.355, 3.846, 19.966], [4.035, 8.818, 17.856], [4.001, 0.218, 19.611], [1.281, 0.305, 20.017], [5.468, 7.326, 23.68], [7.91, 7.406, 18.271], [8.279, 0.323, 23.73], [10.406, 2.011, 19.59], [2.699, 2.073, 21.918], [5.308, 5.743, 19.648], [6.512, 1.694, 17.365], [3.718, 2.416, 17.919], [0.22, 7.326, 23.675], [8.279, 3.824, 23.728], [4.172, 9.072, 23.305], [6.836, 7.324, 22.206], [6.687, 7.391, 20.07], [0.172, 5.579, 21.717], [1.763, 6.123, 15.66], [7.947, 2.074, 21.918], [7.605, 7.596, 16.141], [8.96, 1.897, 18.07], [3.141, 9.624, 14.316], [1.587, 3.824, 22.201], [2.686, 7.308, 18.497], [8.279, 7.322, 23.731], [5.468, 0.325, 23.679], [7.948, 5.574, 21.917], [10.31, 6.322, 15.257], [5.186, 9.125, 19.584], [7.95, 9.073, 21.918], [5.468, 3.825, 23.68], [4.171, 5.573, 23.306], [6.52, 9.052, 17.981], [6.359, 3.919, 19.873], [4.172, 2.072, 23.307], [5.367, 7.736, 16.469], [1.987, 4.022, 16.037], [0.173, 9.078, 21.718], [5.421, 5.578, 21.723], [1.123, 2.059, 18.011], [0.219, 3.825, 23.673], [3.027, 3.824, 23.728], [9.138, 9.161, 17.891], [8.898, 5.648, 17.807], [2.278, 3.769, 18.066], [1.384, 8.887, 18.039], [6.837, 0.322, 22.207], [6.613, 0.317, 19.971], [9.272, 0.225, 19.906], [3.632, 5.07, 18.909], [3.027, 0.323, 23.729], [10.415, 5.592, 19.525], [0.172, 2.078, 21.716], [2.701, 9.074, 21.914], [1.333, 7.268, 20.098], [9.424, 5.573, 23.303], [6.836, 3.824, 22.206], [5.421, 2.079, 21.722], [7.915, 0.226, 18.405], [1.236, 5.789, 17.869], [3.026, 7.323, 23.728], [0.054, 9.089, 19.58], [2.7, 5.574, 21.916], [5.148, 2.013, 19.465], [8.153, 5.715, 15.239], [1.922, 8.189, 14.903], [2.049, 10.434, 12.718], [4.094, 7.413, 19.957], [2.604, 0.349, 17.911], [4.872, 9.094, 15.182], [0.58, 5.501, 11.836], [7.843, 3.778, 18.175], [3.469, 6.715, 16.68], [5.74, 6.083, 15.086], [3.19, 2.954, 14.591], [9.906, 8.922, 15.237], [6.823, 2.819, 12.071], [2.727, 0.711, 15.403], [9.471, 7.75, 12.417], [6.46, 0.817, 13.118], [9.465, 2.743, 12.893], [4.662, 7.199, 13.065]]}, "structure_after_r2SCAN": {"cell_angstrom": [10.5, 10.5, 29.0], "elements": "O O Si Si O O O O O Si O O O Si Si Si O O Si O Si O O Si O Si O Si O O O O O O O Si Si O Si O Si Si Si O O O Si Si O Si O O O O Si O O Si O O O O O O Si O O O O O Si O Hf O O O O Hf Hf Hf O O O O O Hf O Hf O Hf O O O O Hf Hf O O Hf O O O Hf Hf Hf O O O O Hf O O Hf O O Hf Hf O O O O O O O O Hf O Hf O O O O Hf O O O Hf Hf O Hf O O Hf O Ho Ho O O O Ho O O Ho O O Ho Ba O O O Ho Ba O", "tags": "0101110001010011111010110011101101100000001000010100000110111011010100112212122211112121211122221212111212221122211211221221111211121221222112121111111111111111111", "positions_angstrom": [[4.548, 9.423, 6.31], [9.835, 3.455, 9.416], [1.286, 8.733, 8.92], [0.73, 2.646, 9.717], [3.578, 5.634, 14.12], [3.214, 0.879, 10.454], [8.358, 1.677, 8.481], [8.595, 7.397, 7.774], [8.01, 4.345, 7.586], [4.676, 6.212, 10.255], [7.079, 8.586, 5.821], [0.69, 1.58, 10.969], [4.397, 6.359, 8.698], [4.321, 5.8, 7.201], [5.441, 8.501, 11.865], [1.84, 0.366, 11.125], [8.883, 8.832, 10.008], [6.668, 6.75, 17.407], [9.738, 6.244, 11.793], [0.946, 1.65, 8.463], [9.35, 7.446, 9.226], [2.76, 8.645, 8.232], [5.858, 1.193, 9.68], [5.063, 6.044, 13.698], [8.089, 6.135, 5.595], [7.242, 4.876, 6.241], [8.716, 10.414, 12.361], [4.345, 1.824, 9.819], [5.747, 2.367, 14.618], [6.336, 0.711, 5.339], [5.052, 7.786, 10.483], [3.339, 5.7, 11.037], [6.229, 2.314, 7.378], [4.846, 9.968, 12.218], [2.249, 3.705, 12.659], [0.662, 1.818, 6.852], [0.393, 9.435, 6.245], [3.767, 2.085, 8.313], [6.037, 2.273, 5.781], [2.039, 2.406, 6.276], [8.977, 3.139, 8.05], [6.831, 1.205, 8.379], [7.118, 2.541, 15.487], [0.237, 0.528, 5.946], [6.647, 10.227, 7.758], [4.456, 2.57, 5.64], [3.451, 2.866, 6.895], [8.602, 8.984, 11.619], [1.895, 8.942, 5.803], [2.086, 4.716, 11.417], [9.952, 2.892, 6.767], [6.951, 3.549, 5.269], [3.434, 4.455, 7.177], [9.718, 8.455, 5.652], [8.378, 7.651, 6.187], [4.577, 3.041, 10.872], [1.804, 3.792, 10.062], [3.227, 8.516, 6.658], [7.904, 3.99, 15.477], [9.024, 6.264, 10.298], [8.096, 1.416, 14.77], [3.613, 6.975, 6.331], [5.4, 4.591, 12.967], [5.929, 5.188, 10.581], [6.135, 9.835, 6.26], [7.057, 8.575, 11.978], [0.512, 7.299, 9.096], [8.921, 5.349, 12.839], [0.296, 9.447, 7.858], [5.799, 5.492, 6.635], [5.848, 3.851, 11.569], [1.355, 9.548, 10.303], [2.14, 0.851, 21.715], [5.975, 9.605, 21.236], [9.898, 7.824, 19.234], [0.772, 0.854, 23.188], [9.89, 4.373, 19.269], [9.977, 2.6, 22.816], [2.14, 7.851, 21.714], [9.977, 9.599, 22.818], [1.88, 4.372, 19.523], [4.59, 9.334, 17.343], [4.544, 0.721, 19.143], [1.82, 0.799, 19.544], [6.02, 7.854, 23.194], [8.44, 7.924, 17.792], [8.832, 0.85, 23.244], [10.921, 2.496, 19.134], [3.252, 2.601, 21.432], [5.833, 6.261, 19.173], [6.974, 2.212, 17.113], [4.242, 2.902, 17.435], [0.773, 7.854, 23.189], [8.832, 4.351, 23.243], [4.725, 9.599, 22.819], [7.389, 7.851, 21.72], [7.238, 7.911, 19.579], [0.725, 6.106, 21.231], [2.154, 6.483, 15.32], [8.5, 2.601, 21.432], [8.084, 8.089, 15.644], [9.494, 2.403, 17.598], [3.488, 9.942, 13.996], [2.14, 4.351, 21.715], [3.24, 7.836, 18.006], [8.832, 7.85, 23.245], [6.021, 0.853, 23.193], [8.501, 6.102, 21.431], [10.75, 6.666, 14.818], [5.74, 9.648, 19.104], [8.503, 9.6, 21.432], [6.021, 4.353, 23.194], [4.724, 6.1, 22.82], [7.068, 9.578, 17.494], [6.893, 4.444, 19.391], [4.725, 2.6, 22.821], [5.896, 8.218, 15.998], [2.309, 4.386, 15.744], [0.726, 9.605, 21.232], [5.974, 6.106, 21.237], [1.66, 2.518, 17.604], [0.772, 4.352, 23.187], [3.58, 4.352, 23.243], [9.68, 9.645, 17.42], [9.335, 6.124, 17.292], [2.81, 4.235, 17.678], [1.938, 9.404, 17.581], [7.39, 0.85, 21.721], [7.153, 0.827, 19.505], [9.804, 0.718, 19.428], [4.167, 5.571, 18.45], [3.58, 0.85, 23.243], [10.947, 6.097, 19.088], [0.725, 2.606, 21.23], [3.254, 9.601, 21.428], [1.876, 7.785, 19.613], [9.976, 6.101, 22.817], [7.388, 4.351, 21.72], [5.974, 2.606, 21.236], [8.458, 0.722, 17.934], [1.745, 6.312, 17.424], [3.579, 7.85, 23.242], [0.598, 9.585, 19.103], [3.252, 6.101, 21.43], [5.681, 2.514, 19.01], [8.599, 6.099, 14.946], [2.356, 8.503, 14.622], [2.001, 10.533, 12.673], [4.637, 7.942, 19.465], [3.118, 0.842, 17.505], [5.512, 9.682, 14.65], [0.758, 5.668, 11.655], [8.366, 4.236, 17.757], [4.007, 7.2, 16.209], [6.237, 6.443, 14.712], [3.55, 3.282, 14.375], [10.364, 9.312, 14.718], [6.973, 2.756, 11.937], [3.148, 1.045, 15.073], [9.604, 7.844, 12.302], [6.659, 0.657, 13.251], [9.498, 2.822, 12.85], [4.816, 7.44, 12.905]]}, "notes_on_the_results": {"known_limit": "Where our DFT code holds a lanthanide's 4f shell in the core, it uses pslibrary's PAW files with an added f projector. That projector was set by agreement with VASP, so a repeat in VASP isn't wholly independent. "}, "run_times": ["melt and quench of 2 cells with the learned potential PET-MAD, 64 runs (163 atoms): 2,783 to 5,676 s each on 4 vCPUs (AMD EPYC, Intel Xeon).", "r²SCAN relaxation in our DFT code, 128 runs (163 atoms): 131 to 1,271 s each on 16 vCPUs (AMD EPYC, Intel Xeon).", "HSE06 single point in our DFT code, 4 runs (163 atoms): 660 to 1,453 s each on 16 vCPUs (Intel Xeon)."]}